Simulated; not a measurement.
{"formula": "NaAgCuF5", "space_group": "C2/c", "property": "refractive index and optical absorption", "method": {"name": "r²SCAN by independent particles, moved to HSE06's gap, without excitons, local fields, phonons or spin–orbit coupling", "program": "dft", "known_error": "We have no test on magnets, and in our tests on 54 other crystals with direct gaps over 1.2 eV, it missed the refractive index measured below the gap by 3% on average."}, "notes": ["HSE06 can hold up moments and open a false gap in a compound of more than divalent copper that is really a metal.", "The onsets share the error of HSE06's gap. In our tests on 44 magnetic insulators of 3d metals, HSE06 missed the measured gap, mostly an edge of absorption, by 0.7 eV on average, and was usually too wide.", "The remaining notes are on the crystal's structure and ground state.", "r²SCAN can choose the wrong magnetic order, or give one to a crystal that really has none."], "caution": "Some of these results are doubtful; see the notes after them.", "structure": {"cell": {"a": 6.26, "b": 9.68, "c": 7.301, "beta": 103.92}, "sites": [["Na", "4e", 0, 0.2953, 0.25], ["Ag", "4e", 0, 0.6384, 0.25], ["Cu", "4a", 0, 0, 0], ["F", "4e", 0, 0.0542, 0.25], ["F", "8f", 0.037, 0.1947, 0.9621], ["F", "8f", 0.1905, 0.469, 0.4287]], "relaxed_in": "r²SCAN", "starting_structure": "a calculated one from the Alexandria database"}, "values": {"refractive_index_at_long_wavelengths": 2.73, "electronic_permittivity": 7.77, "refractive_index_at_589_nm": 0.86, "refractive_index_at_589_nm_by_polarisation": {"along b": 0.11, "at 45° from c": 1.11, "at 31° from a": 1.36}, "birefringence_at_long_wavelengths": 1.357, "birefringence_at_589_nm": 1.253, "abbe_number": null, "onset_of_direct_absorption_at_1_per_μm_eV": 1.04, "onset_above_band_gap_eV": 0.03, "onset_of_direct_absorption_at_10_per_μm_eV": 1.08, "direct_absorption_at_589_nm_per_μm": 14, "efficiency_of_an_ideal_solar_cell_0.5_μm_thick_by_direct_absorption_percent": 30.0}, "ground_state": {"method": "r²SCAN", "program": "dft", "energy_above_hull_meV_per_atom": 54, "magnetic_order": "antiferromagnetic"}, "notes_on_the_results": {"notes": ["Every transition is moved up by 0.70 eV, which makes the least direct gap 1.04 eV, as in HSE06. The band gap in HSE06 is 1.01 eV, and without phonons nothing is absorbed between the two.", "The transition across r²SCAN's least direct gap is weak: its Kane energy 2|p|²/m is 0.10 eV, as a mean over polarisations. That is summed over the 2 transitions within about 0.03 eV of the lowest. No transition at that point up to 3.0 eV higher has a mean Kane energy of 1 eV. But absorption is strong just above that gap, so the transition across the least direct gap doesn't describe the edge.", "The polarisations' onsets lie close together: their spread, from where one reaches 1 per μm to where all do, is 0.02 eV.", "Up to 8 eV, the mean ε₂, smoothed by 0.1 eV, has 5 peaks, of which the lowest in energy and the most prominent are 16 at 1.2 eV, 16 at 1.5 eV, 2.3 at 3.0 eV and 1.4 at 4.4 eV.", "Light of 589 nm lies above the direct gap, so the index there is the real part of a complex one, which we haven't tested and which can change fast with the wavelength. The mean index rises by 1.0675 from 656 to 486 nm, for an Abbe number of -0.1, which doesn't count, since the crystal absorbs at or near those wavelengths.", "The mean indices, the absorption, its onsets and the efficiency are from n and k averaged over the three principal polarisations, whose permittivities are the eigenvalues of the complex tensor. The electronic permittivity is the mean of those eigenvalues in the static limit, and so needn't be the mean index squared. At 589 nm the three polarisations have indices of 0.11, 1.17 and 1.30, and coefficients 4πk/λ of 37, 2.3 and 3.6 per μm. The principal polarisations aren't all linear here, so their indices differ from those of linear ones, which give the birefringence. Where the polarisations differ much, a real film or powder can be far from their mean, depending on its grains' size and orientation. For the first polarisation, ε₁ is negative, and a flat face would reflect 90% of the light, so the coefficient says how fast light dies away inside the crystal, and not how much of a beam is absorbed. Strong transitions at lower photon energies push at least one polarisation's ε₁ near or below zero there. Local fields and those transitions' lifetimes would move and weaken that resonance, so the values at this wavelength are only rough.", "Sunlight (AM1.5G) offers 47.7 mA/cm² above the band gap of 1.01 eV, of which a film 500 nm thick on a mirror, with no reflection at its front, absorbs 45.3. With only the radiative loss of a perfect absorber with that gap, a film's efficiency would be 30.0%. That is as uncertain as the absorption near the edge.", "At photon energies where a polarisation has a negative ε₁ and an ε₂ under 0.05, it reflects light and hardly absorbs it, so its k counts as zero in the absorption, the onsets and the efficiency.", "The shift exceeds the gap that it corrects, so the strength of the absorption near the edge is uncertain. Where that absorption is strong, the index is uncertain too, even at long wavelengths. In a magnet one shift for all transitions is crude, and those within an ion's own shell, which colour many such crystals, are missing.", "The remaining notes are on the crystal's structure and ground state.", "Without a U, the gap in r²SCAN of a compound with moments on an open d shell can be several times too narrow."]}, "run_times": {"this_property": ["HSE06 single point with band energies (32 atoms, 20 k-points, bands at 9 k-points, spin-polarised): 2.4 min on 16 vCPUs (Intel Xeon).", "r²SCAN single point with independent-particle optics (32 atoms, 240 k-points, 120-point k-mesh for the optics, 257 bands, k·p interpolation between the k-points, spin-polarised): 3.4 min on 16 vCPUs (Intel Xeon).", "r²SCAN single point with independent-particle optics (32 atoms, 240 k-points, 1 k-point for the optics, 37 empty bands, spin-polarised): 2.7 min on 16 vCPUs (Intel Xeon).", "Together these used 2.3 vCPU-hours."]}}